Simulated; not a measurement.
{"formula": "Ge3N4", "space_group": "Fd-3m", "property": "point defect", "of": {"defect": "Ga on Ge's site", "site": ["Ge", "8a", 0.125, 0.125, 0.125]}, "method": {"name": "r²SCAN supercell at one k-point, searched from several starting structures in PBEsol, corrected for its size, and set against HSE06's band edges", "program": "VASP 6.6.1, with our DFT code for the band edges and the permittivity, and pydefect 0.10.1 for the correction", "known_error": "Twenty-four acceptors' levels were 0.26 eV from measured ones on average, and mostly too deep; formation energies were 0.5 eV off for Schottky and Frenkel pairs, nearly all in halides, and a like calculation of neutral oxygen vacancies was 0.8 eV off."}, "notes": ["This Ga has no valence electron left to give once the defect's charge is −1, so at +1 the further holes are on the host's atoms, some of which may have formed a new bond. Only the nearest neighbours are listed, so longer bonds may be left out. HSE06 often makes so wide a gap too narrow, by a few tenths of an eV or, in the widest, by over 2 eV, so levels may lie further from one edge or both than is given, and one just inside the true gap may be missed. The edges' error also passes into the formation energies of charged states, and of those with a shallow or localised carrier.", "The remaining notes are on the crystal's structure and ground state.", "The gap in r²SCAN is typically 20 to 30% too narrow, by our tests."], "caution": "Some of these results are doubtful; see the notes after them.", "values": {"host_band_gap_eV": 3.44, "stable_charges": [-1], "further_charges_may_be_stable": true, "transition_levels": [], "formation_energy_with_fermi_level_at_valence_band_top_eV": {"-1": 2.68}, "formation_energy_with_fermi_level_in_mid_gap_eV": 0.96, "growth_for_these_energies": {"chemical_potentials_from_elements_at_0_K_eV": {"Ga": -1.21, "Ge": 0.0}, "in_equilibrium_with": ["elemental Ge", "solid GaN from the Materials Project"]}}, "structure": {"origin_choice": 2, "cell": {"a": 8.215}, "sites": [["Ge", "8a", 0.125, 0.125, 0.125], ["Ge", "16d", 0.5, 0.5, 0.5], ["N", "32e", 0.2581, 0.2581, 0.2581]], "relaxed_in": "r²SCAN", "starting_structure": "a calculated one from the Materials Project"}, "ground_state": {"method": "r²SCAN", "program": "our DFT code", "energy_above_hull_meV_per_atom": 108, "magnetic_order": "none"}, "notes_on_the_results": {"notes": ["Charges from +1 to −1 were calculated, in a supercell of 84 atoms whose images lie 10.1 Å apart. There, at one mean-value k-point, away from Γ, VASP relaxed eight defect structures with PBEsol, and then, with r²SCAN, the best at each charge that the defect held. A relaxation stops, often at its first step in the second functional, once it is predicted to gain under 4 meV more in the first or 8 meV in the second, and that gain is counted. One that runs out of steps may have up to 50 meV left. The size correction (after Kumagai and Oba) uses a static permittivity of 14.8. Of two sites it is on the one that is lowest at a charge of −1, by 0.40 eV in PBEsol. Its other charges were started only there, and on another site its levels may differ.", "Aligned by the mean electrostatic potential, HSE06's valence-band top lies 0.55 eV below r²SCAN's, and its conduction-band bottom 0.21 eV above r²SCAN's, whose gap is 2.68 eV with the supercell's settings. Unless it is said below, a deep level stays put while those edges move, so its depth changes by that edge's shift.", "At a charge of −1, it has 4 N at 1.95 Å, where Ge had 4 N at 1.89 Å. At a charge of +1, it has 4 N at 1.91 to 1.96 Å, where Ge had 4 N at 1.89 Å, and 2 N atoms have moved 0.7 Å off their sites.", "By these energies the crystal can't form from N₂ at 1000 K and 1 bar (−1.03 eV for N), so the growth that needs the least of that gas is taken, whether or not it is the best.", "At a charge of +1, but for the move of the valence-band top to HSE06's, holes are bound hardly more deeply than in the perfect crystal, if at all, and may lie on the host. So that charge isn't counted. Whether a charge more positive than −1 is stable isn't known, since that turns on an energy that this method can't give.", "These numbers aren't settled, and are only for information. With the Fermi level at the valence-band top, the formation energy came out at 2.33 eV at a charge of +1. Counted from the valence-band top, the runs put the level (+1/−1) at 0.17 eV.", "With the Fermi level less than 0.76 eV below the conduction-band bottom its energy is below zero, so it would form until it had pushed the Fermi level back.", "The remaining notes are on the crystal's structure and ground state.", "The crystal lies 108 meV per atom above another structure of this formula, one from the Materials Project in space group P31c."]}, "run_times": {"this_property": ["Our DFT code, r²SCAN single point (14 atoms, 4×4×4 k-mesh): 5 s on 4 vCPUs (AMD EPYC).", "Our DFT code, HSE06 single point with band energies (14 atoms, 4×4×4 k-mesh, bands at 1 k-point): 16 s on 16 vCPUs (AMD EPYC).", "Our DFT code, r²SCAN single point with band energies (14 atoms, 5×5×5 k-mesh, bands at 4 k-points): 6 s on 4 vCPUs (AMD EPYC).", "Our DFT code, r²SCAN DFPT Γ-point phonons, permittivity and Born charges with their ground state (14 atoms, 5×5×5 k-mesh, further k-points of its own for the field's response): 42 s on 4 vCPUs (AMD EPYC 9R45).", "pydefect, finite-size charge corrections, 8 runs: 2 to 4 s each on 4 vCPUs (AMD EPYC), summing to 22 s.", "Its runs, timed or not, include those on the perfect crystal, and any on an element, but not those behind its hull of competing phases."]}}